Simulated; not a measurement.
{"series": "Guests put into the same voids of amorphous NbN, in which only the guest changes", "guest": "Zn", "host": "amorphous NbN", "what": "One extra Zn atom, put in turn into each cell's roomiest void and the roomiest that lies 4.5 Å or more from that, and the lowest way that was found out of the place in which it comes to rest. That can be the site of a host atom, which it has pushed away. These are single hops, often uphill or with neighbours moving too, and not a path across the film.", "method": "Plane-wave PAW DFT in our DFT code, in neutral cells at the host's own lattice, with a Gaussian smearing of 0.1 eV and no vibrational terms. r²SCAN relaxed the atoms to about 0.025 eV/Å, and ran climbing-image elastic bands to 0.06, at the one k-point (¼, ¼, ¼) and without the program's default test that a top has only one unstable direction. Its energies are single points with a search for lower electronic states, on a shifted 2×2×2 mesh, with a smooth cutoff centred on 510 eV, and are extrapolated to no smearing. PBEsol and RPBE have the same structures, scaled to the host's volume in that functional, with no relaxation or search of their own, so a very low barrier can come out negative. They start from r²SCAN's state, or for a foreign guest from V to Ni afresh, with a moment on it.", "search": "The learned potential PET-MAD-S 1.6 let the guest fall, up to six times, to any lower state that it found within 2 Å or behind a barrier under 0.3 eV. It then pulled it in up to 16 directions until it rested in a well 2 Å or more away, and relaxed up to six of those paths. r²SCAN ran up to four of the lowest. From r²SCAN's start, another learned potential then made bands to up to 32 points around the guest, and r²SCAN ran up to three of the lowest. Where r²SCAN met a lower start, both searches proposed again from there, for up to six rounds in all. r²SCAN's lowest band from the last start that moves the guest 1.8 Å or more is given, with any that ends in a well preferred.", "definitions": "The solution energy is the cell's with the guest, less the host's and that of an atom of the guest's element. Where the host relaxed to a lower state once the guest was taken out, that state is the reference (host_settled_by_eV). The barrier is the path's top over its start, and the top over the element is the sum of those two. Any settling of the glass along the path counts in its top and end. Where the guest's resting place includes the chief moves of a still lower state, which the same cell reached once a guest was taken out in another run, that one is the reference (host_settled_in_another_run_by_eV). An element's reference is its crystal, relaxed in each functional: hexagonal close-packed Zn. A rate is (kT/h) exp(−barrier/kT), with that prefactor assumed, for a guest that is already at the start. It ignores the hop back, and so is no rate of diffusion. Neighbours lie within 0.45 Å of the sum of the two covalent radii. Charges and volumes are Bader's, and are null where the program warned of unstable basins at or beside the guest, and for Be, whose charges proved erratic. Moments are Hirshfeld's, and in a host that is otherwise no magnet a small one on the cell alone may be an artefact. atoms_near lists those within 3.6 Å of the guest, by their x, y and z from it in Å. band is at the one k-point, and gives each image's distance of the guest from its start in Å, and its energy in eV. Of the other bands, an unfinished one was usually stopped as too high, so its top is no saddle, and one to no well ends under 0.05 eV below its top. band's_warnings are the program's own codes. estimated_change_at_a_relaxed_volume_eV comes from the pressures and the bulk modulus, and isn't included in any value.", "lab_check": "This missed its check. It rests on three loose measurements of Cu's activation energy, with a mark of 25% on average. The last probably includes the energy of solution, and our mean top over the element is 58% under it. We found no value that we could use for amorphous Ta–N, Ta–Si–N, Ti–Si–N, W–N or a carbide. In 32 scored cases in metallic glasses the same barrier was on average 53% off, and too low in all. So these single hops' barriers and rates shouldn't be taken for those of long-range diffusion. No solution energy was checked.", "known_errors": "Sites differ, so in nitrides and carbides a case's mean solution energy has a standard error of about 0.24 eV (34% of its typical size), and its mean barrier one of 0.23 eV (18%). In other hosts those are 0.16 eV (26%) and 0.18 eV (16%). A missed path leaves a barrier too high, and a missed site leaves a solution energy too high and usually its barrier too low. A settling of the glass that no run exposed counts as binding, and leaves a solution energy too low. The later rounds of the search lowered the first round's top by over 0.1 eV in 161 of 791 voids. In 5% of hops the motion across the top is chiefly the host's, so the barrier of the guest's own step may differ. In 15 cases, a search twice as hard from another seed moved 90 solution energies by a mean of 0.24 eV (31% of their mean size): 22 down and 14 up by over 0.1 eV, and at worst by 2.0. It moved 88 barriers by a mean of 0.29 eV (22% of their mean size): 22 down and 24 up by over 0.1 eV, and at worst by 2.5. It moved those 15 cases' mean barriers by a mean of 0.16 eV (12% of their mean size). Going from the one k-point to the mesh moved 1309 barriers of voids and vacancies by a mean of 0.05 eV (5% of their mean size), and a 3×3×3 mesh then moved 16 voids' barriers by a mean of 0.02 eV (1% of their mean size). VASP's r²SCAN, on the same structures, differed from 23 barriers by a mean of 0.005 eV (0.5% of their mean size). The test of a top's order left 13 voids' barriers unchanged, 12 of them in metallic glasses. Three more, in trial cells of nitrides, gave no comparison, as the repeat found a lower start. No larger cell was tried.", "the_host": {"cells": "3 periodic cells with no surface, chosen from four or five for a low energy and no strong Bragg peak, though so small a cell can be partly ordered or demixed. Learned potentials quenched them from the melt (NEP89, under 1 GPa, at about 100 K/ps; PET-MAD-S 1.6 at about 200 K/ps), with springs to keep hot anions from pairing. The learned PET-MAD-S 1.6 annealed each briefly and kept whichever of 500 or more local disturbances, swaps of unlike atoms among them, lowered it, and r²SCAN relaxed it to about zero stress. Such a glass can still settle further, and a deposited film can be more porous, less pure or crystalline.", "atoms_in_a_cell": {"N": 56, "Nb": 56}, "in_r²SCAN_without_spin": {"density_g_cm3": 7.47, "one_cell's_rough_bulk_modulus_GPa": 240, "states_at_the_Fermi_level_per_eV_and_atom": 0.36, "mean_Bader_charges_e": {"N": -1.64, "Nb": 1.64}}}, "over_the_voids": {"solution_energy_eV": {"count": 6, "mean": {"PBEsol": 0.85, "RPBE": 1.21}, "r²SCAN's_standard_error": 0.18, "methods'_agreement_beyond_0.05_eV": {"on_each_member's_sign": {"agree": 6, "disagree": 0}, "on_each_pair's_order": {"agree": 11, "disagree": 2, "too_close_to_tell": 2}}}, "barrier_eV": {"count": 6, "mean": {"r²SCAN": 1.64, "PBEsol": 1.61, "RPBE": 1.43}, "r²SCAN's_range": [0.62], "r²SCAN's_standard_error": 0.26, "methods'_agreement_beyond_0.05_eV": {"on_each_member's_sign": {"agree": 6, "disagree": 0}, "on_each_pair's_order": {"agree": 14, "disagree": 0, "too_close_to_tell": 1}}}, "top_over_the_element_eV": {"count": 6, "mean": {"r²SCAN": 2.68, "PBEsol": 2.46, "RPBE": 2.64}, "r²SCAN's_range": [1.92], "r²SCAN's_standard_error": 0.2, "methods'_agreement_beyond_0.05_eV": {"on_each_member's_sign": {"agree": 6, "disagree": 0}, "on_each_pair's_order": {"agree": 13, "disagree": 1, "too_close_to_tell": 1}}}}, "voids": [{"cell": 1, "doubts": ["Some of these results are doubtful; see the notes after them."], "solution_energy_eV": {"r²SCAN": 1.38, "PBEsol": 1.25}, "barrier_eV": {"r²SCAN": 1.45, "PBEsol": 1.32, "RPBE": 1.29}, "top_over_the_element_eV": {"r²SCAN": 2.83, "PBEsol": 2.57, "RPBE": 2.91}, "end_over_start_eV": {"r²SCAN": 0.63, "PBEsol": 0.27, "RPBE": 0.55}, "log10_of_the_hop's_rate_per_s": {"100 °C": {"r²SCAN": -6.7, "PBEsol": -4.9, "RPBE": -4.5, "spread": 2.2}, "400 °C": {"r²SCAN": 2.3, "PBEsol": 3.3, "RPBE": 3.5, "spread": 1.2}}, "in_r²SCAN": {"start's_distance_from_the_void_Å": 0.3, "at_the_start": {"neighbours": {"N": {"count": 3, "shortest_Å": 1.98, "mean_Å": 2.09}, "Nb": {"count": 9, "shortest_Å": 2.71, "mean_Å": 2.86}}, "charge_e": 0.49, "volume_Å³": 10.7, "moment_μB": 0.0}, "host_atoms_displaced_over_1_Å_at_the_start": {}, "rise_in_the_cell's_pressure_on_insertion_GPa": 1.13, "estimated_change_at_a_relaxed_volume_eV": {"solution_energy": -0.03, "barrier": -0.02}, "at_the_top": {"neighbours": {"N": {"count": 4, "shortest_Å": 2.01, "mean_Å": 2.19}, "Nb": {"count": 9, "shortest_Å": 2.75, "mean_Å": 2.92}}, "charge_e": 0.49, "volume_Å³": 11.6, "moment_μB": 0.0, "atoms_near": "N 1.31 0.75 1.33; N -0.31 2.02 -0.75; N 0.14 -2.21 -0.42; N -2.28 -0.04 -0.44; Nb 1.07 -1.40 -2.12; Nb 2.77 0.20 -0.12; Nb -1.95 1.91 0.63; Nb -0.20 0.69 2.76; Nb -1.58 0.91 -2.23; Nb -1.72 -2.06 -1.25; Nb 1.71 -2.31 0.83; Nb 1.16 1.58 -2.32; Nb 1.28 2.86 0.78; N -0.92 -1.15 -2.97; N 0.41 -2.25 2.41; N -0.49 2.69 2.01; Nb -3.03 -0.88 1.28; N 2.57 2.15 -0.77; N 2.58 0.07 -2.33; N -2.35 0.74 2.48"}, "moving_most_across_the_top": "N, 3.3 Å from the guest", "at_the_end": {"neighbours": {"N": {"count": 2, "shortest_Å": 2.02, "mean_Å": 2.07}, "Nb": {"count": 6, "shortest_Å": 2.66, "mean_Å": 2.93}}, "charge_e": 0.21, "volume_Å³": 14.9, "moment_μB": 0.0}, "jump_Å": 2.21, "neighbours_left_behind": 7, "other_atoms_that_moved_over_1_Å": ["N 4.2", "Nb 1.7", "N 1.4"], "band": [[0.0, 0.0], [0.1, 0.62], [0.2], [0.3, 0.65], [0.6, 0.67], [1.6, 0.77], [1.7, 1.0], [1.8, 0.95], [2.1, 1.16], [2.2, 1.38], [2.2, 0.75]], "band's_warnings": ["neb_end_point"], "other_bands'_tops_eV": ["2.50 (unfinished)", "2.73 (unfinished)", "3.48 (unfinished)"], "moved_with_spin": false, "rise_in_the_cell's_pressure_from_start_to_top_GPa": 0.49}, "notes_on_the_results": {"doubts": ["The motion across the top is chiefly that of other atoms, so the barrier of the hopping atom's own step may differ."]}}, {"cell": 1, "solution_energy_eV": {"PBEsol": 0.66, "RPBE": 0.88}, "barrier_eV": {"PBEsol": 2.83, "RPBE": 2.36}, "top_over_the_element_eV": {"PBEsol": 3.49, "RPBE": 3.24}, "end_over_start_eV": {"RPBE": 0.89}, "log10_of_the_hop's_rate_per_s": {"100 °C": {"r²SCAN": -21.2, "PBEsol": -25.3, "RPBE": -18.9, "spread": 6.4}, "400 °C": {"r²SCAN": -5.8, "PBEsol": -8.0, "RPBE": -4.5, "spread": 3.5}}, "in_r²SCAN": {"start's_distance_from_the_void_Å": 0.5, "at_the_start": {"neighbours": {"N": {"count": 2, "shortest_Å": 2.07, "mean_Å": 2.09}, "Nb": {"count": 8, "shortest_Å": 2.68, "mean_Å": 2.85}}, "charge_e": null, "moment_μB": 0.0, "atoms_near": "N -1.27 0.37 -1.59; N 1.32 -1.63 0.28; Nb 1.55 -0.14 2.17; Nb -1.53 -0.45 2.21; Nb 0.44 1.55 -2.27; N 1.43 -0.38 -2.36; Nb 2.72 0.18 -0.73; Nb -1.95 2.01 -0.41; Nb -0.62 -2.77 0.34; Nb 1.25 2.58 0.55; N -2.74 0.69 0.94; N -2.44 -1.78 0.52; N -0.34 -2.38 -1.95; N -0.22 3.01 -0.79; Nb -2.25 -1.44 -1.73; N 2.89 1.29 1.14; N -0.48 -2.40 2.40; Nb 1.76 -2.46 -1.63"}, "host_atoms_displaced_over_1_Å_at_the_start": {"N": 1}, "rise_in_the_cell's_pressure_on_insertion_GPa": 2.15, "estimated_change_at_a_relaxed_volume_eV": {"solution_energy": -0.09, "barrier": -0.21}, "at_the_top": {"neighbours": {"Nb": {"count": 8, "shortest_Å": 2.38, "mean_Å": 2.85}}, "charge_e": -0.7, "volume_Å³": 18.0, "moment_μB": 0.0, "atoms_near": "Nb -1.14 0.97 1.85; Nb 1.36 0.75 -1.85; Nb 1.40 -2.20 0.08; N -0.10 -2.21 1.63; Nb -1.74 -2.35 0.34; Nb 2.75 0.50 0.96; N -2.51 -0.61 1.50; N 2.77 -0.65 -0.93; Nb -1.98 -0.07 -2.32; N -0.36 1.02 -2.89; Nb 1.01 2.92 0.51; Nb 1.03 -0.98 2.98; N -2.88 -1.33 -1.01; N -2.89 1.47 -0.99; N 2.51 2.14 -0.84; Nb -1.27 2.70 -1.69; N 2.67 -1.40 1.73; N -0.94 2.92 1.85"}, "moving_most_across_the_top": "Nb, 2.4 Å from the guest", "at_the_end": {"neighbours": {"N": {"count": 1, "shortest_Å": 2.31, "mean_Å": 2.31}, "Nb": {"count": 7, "shortest_Å": 2.44, "mean_Å": 2.74}}, "charge_e": -0.63, "volume_Å³": 17.0, "moment_μB": 0.0}, "jump_Å": 3.57, "neighbours_left_behind": 7, "other_atoms_that_moved_over_1_Å": ["Nb 1.7"], "band": [[0.0, 0.0], [0.1, 0.07], [0.1, -0.03], [0.4, 0.41], [1.3, 1.94], [1.9, 2.35], [2.5, 2.32], [2.8, 2.48], [3.1, 2.09], [3.3, 1.24], [3.6, 1.05]], "other_bands'_tops_eV": ["2.49", "2.36 (to no well)", "3.10 (unfinished)", "4.14 (unfinished)", "4.39 (unfinished)"], "proposed_paths_that_gave_no_band": 1, "moved_with_spin": false, "rise_in_the_cell's_pressure_from_start_to_top_GPa": 1.92}}, {"cell": 2, "solution_energy_eV": {"r²SCAN": 1.3, "PBEsol": 1.2, "RPBE": 1.45}, "barrier_eV": {"r²SCAN": 0.62, "PBEsol": 0.26, "RPBE": 0.43}, "top_over_the_element_eV": {"r²SCAN": 1.92, "PBEsol": 1.46, "RPBE": 1.87}, "end_over_start_eV": {"r²SCAN": -0.05, "PBEsol": -0.46, "RPBE": -0.22}, "log10_of_the_hop's_rate_per_s": {"100 °C": {"r²SCAN": 4.5, "PBEsol": 9.4, "RPBE": 7.1, "spread": 4.9}, "400 °C": {"r²SCAN": 8.5, "PBEsol": 11.2, "RPBE": 10.0, "spread": 2.7}}, "host_settled_in_another_run_by_eV": {"r²SCAN": 0.34}, "in_r²SCAN": {"start's_distance_from_the_void_Å": 0.8, "at_the_start": {"neighbours": {"N": {"count": 4, "shortest_Å": 2.05, "mean_Å": 2.18}, "Nb": {"count": 6, "shortest_Å": 2.99, "mean_Å": 3.15}}, "charge_e": 1.12, "volume_Å³": 10.9, "moment_μB": 0.0}, "host_atoms_displaced_over_1_Å_at_the_start": {"Nb": 2}, "rise_in_the_cell's_pressure_on_insertion_GPa": 1.46, "estimated_change_at_a_relaxed_volume_eV": {"solution_energy": -0.06, "barrier": -0.02}, "at_the_top": {"neighbours": {"N": {"count": 3, "shortest_Å": 1.91, "mean_Å": 2.04}, "Nb": {"count": 4, "shortest_Å": 2.75, "mean_Å": 3.0}}, "charge_e": 1.03, "volume_Å³": 12.1, "moment_μB": 0.0}, "moving_most_across_the_top": "the guest", "at_the_end": {"neighbours": {"N": {"count": 2, "shortest_Å": 2.01, "mean_Å": 2.04}, "Nb": {"count": 6, "shortest_Å": 2.66, "mean_Å": 2.88}}, "charge_e": 0.34, "volume_Å³": 13.7, "moment_μB": 0.0}, "jump_Å": 2.06, "neighbours_left_behind": 6, "other_atoms_that_moved_over_1_Å": ["Nb 1.2"], "band": [[0.0, 0.0], [0.3, 0.18], [0.3, 0.46], [0.8, 0.5], [1.4, 0.31], [2.0, -0.05], [2.1, -0.17]], "other_bands'_tops_eV": ["0.50", "0.50", "1.13 (unfinished)", "1.65 (unfinished)"], "moved_with_spin": false, "rise_in_the_cell's_pressure_from_start_to_top_GPa": 0.28}}, {"cell": 2, "solution_energy_eV": {"PBEsol": 0.19, "RPBE": 0.65}, "barrier_eV": {"r²SCAN": 2.07, "PBEsol": 2.19, "RPBE": 1.83}, "top_over_the_element_eV": {"r²SCAN": 2.35, "PBEsol": 2.37, "RPBE": 2.48}, "end_over_start_eV": {"r²SCAN": 1.93, "PBEsol": 2.05}, "log10_of_the_hop's_rate_per_s": {"100 °C": {"r²SCAN": -15.1, "PBEsol": -16.7, "RPBE": -11.8, "spread": 4.9}, "400 °C": {"r²SCAN": -2.3, "PBEsol": -3.2, "RPBE": -0.5, "spread": 2.7}}, "host_settled_in_another_run_by_eV": {"r²SCAN": 0.9}, "in_r²SCAN": {"start's_distance_from_the_void_Å": 1.6, "at_the_start": {"neighbours": {"N": {"count": 1, "shortest_Å": 2.0, "mean_Å": 2.0}, "Nb": {"count": 7, "shortest_Å": 2.68, "mean_Å": 2.99}}, "charge_e": 0.08, "volume_Å³": 16.4, "moment_μB": 0.0}, "host_atoms_displaced_over_1_Å_at_the_start": {"N": 1, "Nb": 1}, "rise_in_the_cell's_pressure_on_insertion_GPa": -0.41, "estimated_change_at_a_relaxed_volume_eV": {"solution_energy": -0.02, "barrier": 0.02}, "at_the_top": {"neighbours": {"N": {"count": 3, "shortest_Å": 1.94, "mean_Å": 2.18}, "Nb": {"count": 7, "shortest_Å": 2.46, "mean_Å": 2.85}}, "charge_e": 0.32, "volume_Å³": 13.3, "moment_μB": 0.0}, "moving_most_across_the_top": "the guest", "at_the_end": {"neighbours": {"N": {"count": 2, "shortest_Å": 2.0, "mean_Å": 2.04}, "Nb": {"count": 6, "shortest_Å": 2.51, "mean_Å": 2.76}}, "charge_e": 0.18, "volume_Å³": 13.5, "moment_μB": 0.0}, "jump_Å": 3.31, "neighbours_left_behind": 6, "other_atoms_that_moved_over_1_Å": ["Nb 1.7"], "band": [[0.0, 0.0], [0.2, 0.28], [1.0, 0.63], [1.7, 1.5], [2.3, 1.94], [3.0, 2.21], [3.3, 2.1]], "other_bands'_tops_eV": ["2.21", "2.28", "4.42 (unfinished)", "4.95 (unfinished)", "5.80 (unfinished)"], "moved_with_spin": false, "rise_in_the_cell's_pressure_from_start_to_top_GPa": 2.56}}, {"cell": 3, "solution_energy_eV": {"r²SCAN": 1.17, "PBEsol": 0.95, "RPBE": 1.2}, "barrier_eV": {"r²SCAN": 1.49, "PBEsol": 1.27, "RPBE": 1.25}, "top_over_the_element_eV": {"r²SCAN": 2.66, "PBEsol": 2.22, "RPBE": 2.44}, "end_over_start_eV": {"r²SCAN": 1.33, "PBEsol": 1.32, "RPBE": 1.09}, "log10_of_the_hop's_rate_per_s": {"100 °C": {"r²SCAN": -7.3, "PBEsol": -4.3, "RPBE": -3.9, "spread": 3.4}, "400 °C": {"r²SCAN": 2.0, "PBEsol": 3.6, "RPBE": 3.8, "spread": 1.8}}, "in_r²SCAN": {"start's_distance_from_the_void_Å": 1.5, "at_the_start": {"neighbours": {"N": {"count": 2, "shortest_Å": 2.1, "mean_Å": 2.14}, "Nb": {"count": 7, "shortest_Å": 2.65, "mean_Å": 2.91}}, "charge_e": 0.18, "volume_Å³": 14.6, "moment_μB": 0.0, "atoms_near": "N 0.58 -1.71 1.07; N 0.44 1.10 1.83; N -0.03 2.42 -0.47; Nb 2.03 -0.22 1.69; Nb -1.50 -1.09 -1.90; Nb 1.91 1.80 -1.19; Nb -1.11 2.31 1.37; Nb -1.23 1.86 -1.90; Nb 1.33 -0.82 -2.63; N -2.78 0.48 -1.22; N 0.14 -2.42 -1.94; N -2.22 -2.28 -0.35; N 2.93 1.37 0.53; N -0.60 0.22 -3.22; Nb -0.19 -3.29 -0.14; N 3.07 -0.14 -1.67"}, "host_atoms_displaced_over_1_Å_at_the_start": {"N": 1, "Nb": 2}, "rise_in_the_cell's_pressure_on_insertion_GPa": 1.82, "estimated_change_at_a_relaxed_volume_eV": {"solution_energy": -0.07, "barrier": -0.03}, "at_the_top": {"neighbours": {"N": {"count": 2, "shortest_Å": 2.02, "mean_Å": 2.13}, "Nb": {"count": 7, "shortest_Å": 2.67, "mean_Å": 2.87}}, "charge_e": 0.48, "volume_Å³": 12.2, "moment_μB": 0.0, "atoms_near": "N 0.04 1.72 -1.05; N 0.31 -0.90 -2.03; N 1.18 -0.04 2.21; N -1.77 -0.18 1.77; N 1.70 -1.91 0.29; Nb -1.24 0.65 -2.28; Nb 2.38 -0.61 -1.19; Nb 0.11 -2.76 -0.71; Nb -0.13 -1.64 2.37; Nb -0.48 1.27 2.55; Nb -2.43 -1.69 0.52; Nb 2.29 1.60 1.19; N -2.48 -1.03 -1.49; N 0.59 2.92 1.25; N -0.94 -3.15 1.08; Nb -0.57 3.51 -0.30"}, "moving_most_across_the_top": "N, 2.0 Å from the guest", "at_the_end": {"neighbours": {"N": {"count": 2, "shortest_Å": 2.03, "mean_Å": 2.12}, "Nb": {"count": 6, "shortest_Å": 2.66, "mean_Å": 2.83}}, "charge_e": 0.13, "volume_Å³": 15.8, "moment_μB": 0.0}, "jump_Å": 2.81, "neighbours_left_behind": 6, "other_atoms_that_moved_over_1_Å": ["N 1.8"], "band": [[0.0, 0.0], [0.5, 0.26], [1.1, 0.55], [1.9, 1.09], [2.5, 1.25], [2.9, 1.34], [3.0, 1.56], [2.9, 1.42], [2.9, 1.4], [2.8, 1.3], [2.8, 1.35]], "band's_warnings": ["neb_end_point"], "other_bands'_tops_eV": ["2.95", "3.08 (unfinished)", "4.01 (unfinished)"], "moved_with_spin": false, "rise_in_the_cell's_pressure_from_start_to_top_GPa": 0.35}}, {"cell": 3, "doubts": ["Some of these results are doubtful; see the notes after them."], "solution_energy_eV": {"PBEsol": 0.84, "RPBE": 1.46}, "barrier_eV": {"PBEsol": 1.77, "RPBE": 1.46}, "top_over_the_element_eV": {"PBEsol": 2.61, "RPBE": 2.93}, "end_over_start_eV": {"PBEsol": 1.33, "RPBE": 1.07}, "log10_of_the_hop's_rate_per_s": {"100 °C": {"r²SCAN": -10.0, "PBEsol": -11.0, "RPBE": -6.9, "spread": 4.1}, "400 °C": {"r²SCAN": 0.5, "PBEsol": -0.1, "RPBE": 2.2, "spread": 2.3}}, "in_r²SCAN": {"start's_distance_from_the_void_Å": 1.6, "at_the_start": {"neighbours": {"Nb": {"count": 7, "shortest_Å": 2.63, "mean_Å": 2.93}}, "charge_e": -0.21, "volume_Å³": 17.5, "moment_μB": 0.0}, "host_atoms_displaced_over_1_Å_at_the_start": {"N": 6, "Nb": 3}, "rise_in_the_cell's_pressure_on_insertion_GPa": 0.43, "estimated_change_at_a_relaxed_volume_eV": {"solution_energy": -0.01, "barrier": -0.07}, "at_the_top": {"neighbours": {"Nb": {"count": 8, "shortest_Å": 2.91, "mean_Å": 3.07}}, "charge_e": -0.09, "volume_Å³": 18.6, "moment_μB": 0.0, "atoms_near": "N 1.46 -0.25 -1.91; N -0.66 -1.69 2.04; N -1.25 -0.27 -2.47; Nb 0.16 0.15 2.91; Nb -2.51 1.10 -1.12; Nb -2.36 -0.55 1.75; Nb 1.20 -2.26 1.63; Nb -0.29 -2.96 -0.62; Nb 0.13 1.15 -2.82; N 1.02 2.55 -1.65; Nb 2.71 1.43 -1.15; Nb 2.86 -1.38 -0.89; Nb 2.89 0.09 1.63; N 1.68 -2.85 -0.32; N 2.59 2.00 0.79; Nb -0.29 3.43 -0.34; N -3.22 1.02 0.80"}, "moving_most_across_the_top": "Nb, 3.0 Å from the guest", "at_the_end": {"neighbours": {"N": {"count": 1, "shortest_Å": 2.14, "mean_Å": 2.14}, "Nb": {"count": 7, "shortest_Å": 2.77, "mean_Å": 2.98}}, "charge_e": -0.04, "volume_Å³": 18.1, "moment_μB": 0.0}, "jump_Å": 2.06, "neighbours_left_behind": 5, "other_atoms_that_moved_over_1_Å": ["Nb 2.1"], "band": [[0.0, 0.0], [0.1, 0.26], [0.6, 1.12], [1.1, 1.8], [0.8, 1.12], [1.4, 1.33], [2.1, 1.32]], "band's_warnings": ["neb_end_point"], "other_bands'_tops_eV": ["1.85", "3.60 (unfinished)", "4.05 (unfinished)"], "moved_with_spin": false, "rise_in_the_cell's_pressure_from_start_to_top_GPa": 1.47}, "notes_on_the_results": {"doubts": ["The motion across the top is chiefly that of other atoms, so the barrier of the hopping atom's own step may differ."]}}], "run_times": ["a search for paths on the learned potential PET-MAD-S 1.6 (113 atoms): 5,575 s on 16 vCPUs (Intel Xeon).", "r²SCAN relaxations and elastic bands in our DFT code, for a guest in a void, 17 runs (113 atoms): 19 to 75 s each on one H100.", "searches for saddles and their ends with a learned potential, and not DFT, 7 runs (113 atoms): 21 to 80 s each on one shared H100.", "searches for lower electronic states, and single points in r²SCAN, PBEsol and RPBE, in our DFT code, 7 runs (112 to 113 atoms): 29 to 83 s each on one H100.", "a search for paths on the learned potential PET-MAD-S 1.6, 4 runs (113 atoms): 1,483 to 3,143 s each on 4 vCPUs (AMD EPYC).", "r²SCAN relaxation of an element's crystal in our DFT code (2 atoms): 9 s on 8 vCPUs (AMD EPYC).", "PBEsol relaxation of an element's crystal in our DFT code (2 atoms): 6 s on 8 vCPUs (AMD EPYC).", "RPBE relaxation of an element's crystal in our DFT code (2 atoms): 7 s on 8 vCPUs (AMD EPYC).", "searches for lower electronic states, and single points in r²SCAN, PBEsol and RPBE, in our DFT code, 3 runs (112 atoms): 28 to 33 s each on one H200."]}